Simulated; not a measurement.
{"formula": "YAlO3", "space_group": "Pnma", "property": "point defect", "of": {"defect": "Y on Al's site"}, "method": {"name": "HSE06 supercell at one k-point, with the atoms relaxed from where r²SCAN left them after a search in PBEsol, and corrected for its size, with r²SCAN's changes of energy in a larger supercell of 200 atoms", "program": "VASP 6.6.1, with our DFT code for the band gap and the permittivities, and pydefect 0.10.1 for the correction", "known_error": "This sort of defect wasn't checked systematically, but donors' levels deeper than 0.1 eV were 0.3 eV from measured ones on average, and anion vacancies' 0.5 eV; it binds localised holes less deeply than our study in r²SCAN, by up to 2 eV in the widest gaps; those tests had no larger supercell and no relaxation in the hybrid."}, "notes": ["Charges from +2 to −4 were calculated, in a supercell of 80 atoms whose images lie 10.4 Å apart. There, at one mean-value k-point, away from Γ, VASP relaxed 48 defect structures with PBEsol, and then, with r²SCAN, the best at each charge that the defect held. A relaxation stops, often at its first step in the second functional, once it is predicted to gain under 4 meV more in the first or 8 meV in the second, and that gain is counted. One that runs out of steps may have up to 50 meV left. The size correction (after Kumagai and Oba) uses a static permittivity of 16.2 to 17.6 by axis.", "An electron that might trap itself beside it wasn't sought.", "The remaining notes are on the crystal's structure and ground state.", "The gap in r²SCAN is typically 20 to 30% too narrow, by our tests."], "caution": "Some of these results are doubtful; see the notes after them.", "values": {"stable_charges": null, "transition_levels": null}, "structure": {"cell": {"a": 5.326, "b": 7.378, "c": 5.18}, "sites": [["Y", "4c", 0.0528, 0.25, 0.4879], ["Al", "4a", 0, 0, 0], ["O", "4c", 0.4783, 0.25, 0.584], ["O", "8d", 0.2066, 0.5443, 0.7063]], "relaxed_in": "r²SCAN", "starting_structure": "a calculated one from the Materials Project"}, "ground_state": {"method": "r²SCAN", "program": "our DFT code", "energy_above_hull_meV_per_atom": 0, "magnetic_order": "none"}, "notes_on_the_results": {"notes": ["VASP then relaxed the perfect cell and eight of the defect's structures in HSE06, on the same lattice. The perfect cell's atoms moved by up to 0.02 Å, which gained 0.04 eV, and the defect's structures were given the same moves beforehand. The valence-band top is the perfect cell's highest level, moved by r²SCAN's step from its k-point to the true top. The gap of 7.43 eV is HSE06's by our DFT code on r²SCAN's structure, plus the 0.07 eV by which relaxing widened it at the cell's k-point.", "With r²SCAN, VASP also relaxed the states that are stable or nearly so in a larger supercell, of 200 atoms whose images lie 13.8 Å apart, and corrected them likewise. That changed their energies by −0.08 eV at +1, −0.12 eV at 0, −0.19 eV at −1, −0.29 eV at −2, −0.40 eV at −3 and −0.57 eV at −4. HSE06 wasn't run in that cell, and its energies at those charges are given the same changes. A still larger cell might move a level by up to as much again, either way.", "Its levels in HSE06 aren't settled, since the study in r²SCAN, with self-interaction taken out, traps a hole on it, and the hybrid binds it less than that study does, and by under 0.6 eV if at all, starting from a structure from that study.", "Counting from the valence-band top, the study from r²SCAN's energies, in HSE06's gap of 7.36 eV on r²SCAN's structure, has (+1/0) at 0.90 eV; (0/−1) at 6.67 eV; (−1/−2) at 6.92 eV; (−2/−4) at 7.05 eV. That study's energy at a charge of +1 isn't plain r²SCAN's, whose self-interaction tends to spread a carrier. The trapped hole's energy is taken from its orbital, as calculated in the same structure without that carrier.", "These further numbers aren't settled. By HSE06's own states, at +2, +1, 0, −1, −2, −3 and −4, (+1/0) lies 0.40 eV above the valence-band top, (0/−1) lies 0.71 eV below the conduction-band bottom and (−1/−4) lies 0.53 eV below the conduction-band bottom."]}, "run_times": {"this_property": ["Our DFT code, r²SCAN single point (20 atoms, 54 k-points): 7 s on 4 vCPUs (Intel Xeon 6975P-C).", "Our DFT code, HSE06 single point with band energies (20 atoms, 24 k-points, bands at 6 k-points): 25 s on 16 vCPUs (Intel Xeon 6975P-C).", "Our DFT code, r²SCAN single point with band energies (20 atoms, 96 k-points, bands at 4 k-points): 18 s on 4 vCPUs (Intel Xeon Platinum 8488C).", "Our DFT code, r²SCAN DFPT Γ-point phonons, permittivity and Born charges with their ground state (20 atoms, 54 k-points, further k-points of its own for the field's response): 4 s on one H100 GPU.", "pydefect, finite-size charge corrections, 68 runs: 2 to 4 s each on 4 vCPUs, summing to 2.7 min.", "Its runs, timed or not, include those on the perfect crystal, and the semilocal search for the defect's structures."]}}